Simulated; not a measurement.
{"formula": "VMnNi2", "space_group": "P4/mmm", "property": "magnetic moments under pressure", "method": {"name": "r²SCAN, from cells of slightly less and more volume with the shape and atoms relaxed, at 0 K", "program": "dft", "known_error": "In our tests of r²SCAN on three strongly magnetic metals, the net moment's fall with pressure was within 12% of the measured one in two of them, but three times too small in YFe₂, and in 29 crystals whose d ln m/d ln V was 1 or more, another meta-GGA found no magnetic order in half, and typically differed by a factor of two in the rest."}, "notes": ["r²SCAN can give V, Cr or Mn moments that are too large, or that the real metal lacks, and may then make it far too soft. In one test, on ten metals in which a third or more of the atoms were of those elements and had at least 1 μB, three bulk moduli were 24 to 43% below the measured ones, and the rest within 18%.", "The remaining notes are on the crystal's structure and ground state.", "r²SCAN can give a metal moments that are too large, or that the real one lacks, and can choose the wrong order."], "values": {"log_moment_slope_with_log_volume": 1.3, "hydrostatic_bulk_modulus_GPa": 167}, "structure": {"cell": {"a": 3.574, "c": 3.659}, "sites": [["V", "1a", 0, 0, 0], ["Mn", "1c", 0.5, 0.5, 0], ["Ni", "2e", 0, 0.5, 0.5]], "relaxed_in": "r²SCAN", "starting_structure": "a calculated one from the Alexandria database"}, "ground_state": {"method": "r²SCAN", "program": "dft", "energy_above_hull_meV_per_atom": 0, "magnetic_order": "ferrimagnetic"}, "notes_on_the_results": {"notes": ["With 2% less and more volume (steps of 0.02 in ln V), and the shape and atoms relaxed, in the same magnetic order, the pressure changes by +3.51 and −3.18 GPa, which is a bulk modulus of 167 GPa. Each 1% of volume changes a by 0.39% and c by 0.22%.", "The integral of the spin density's size, which is 1.50 μB per atom, changes by −2.62% when squeezed and by +2.57% when stretched, so d ln m/d ln V is 1.30. The net moment doesn't change."]}, "run_times": {"this_property": ["r²SCAN relaxation in a fixed cell, 5 runs (4 atoms, 4,394 k-points, spin-polarised, 1 step): 11 to 15 s each on 16 vCPUs (AMD EPYC), summing to 64 s."]}}